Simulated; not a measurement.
{"formula": "TaPt9Al2", "space_group": "P4/mmm", "property": "electric field gradients and quadrupole couplings", "method": {"name": "r²SCAN", "program": "dft", "known_error": "These runs use's own PAW data, which differ from the ground state's."}, "notes": ["The gradients are for atoms at rest. Vzz is the tensor's principal value of largest size. A coupling is the size of eQVzz/h, for the isotope's tabulated quadrupole moment Q (Stone, IAEA, INDC(NDS)-0833, 2021). A site's number counts its element's sites in the structure's order.", "Spin–orbit coupling is left out, which can move the gradients at and beside Ta and Pt. In our tests it moved some heavy elements' by next to nothing, and Bi's in Bi₂Se₃ by over half."], "caution": "Some of these results are doubtful; see the notes after them.", "structure": {"cell": {"a": 3.927, "c": 11.713}, "sites": [["Ta", "1a", 0, 0, 0], ["Pt", "1c", 0.5, 0.5, 0], ["Pt", "2e", 0, 0.5, 0.5], ["Pt", "2h", 0.5, 0.5, 0.3335], ["Pt", "4i", 0, 0.5, 0.1663], ["Al", "2g", 0, 0, 0.3422]], "relaxed_in": "r²SCAN", "starting_structure": "a calculated one from the Alexandria database"}, "values": {"sites": {"Ta": {"Vzz_1e21_V_per_m2": 0.43, "asymmetry": 0.0, "isotope": "181Ta", "quadrupole_coupling_size_MHz": 33.0, "highest_NQR_line_MHz": 7.08}, "Pt1": {"Vzz_1e21_V_per_m2": -6.06, "asymmetry": 0.0, "Vzz_axis": "along c"}, "Pt2": {"Vzz_1e21_V_per_m2": -12.2, "asymmetry": 0.05, "Vzz_axis": "at right angles to c"}, "Pt3": {"Vzz_1e21_V_per_m2": -11.6, "asymmetry": 0.0, "Vzz_axis": "along c"}, "Pt4": {"Vzz_1e21_V_per_m2": -10.5, "asymmetry": 0.05, "Vzz_axis": "at right angles to c"}, "Al": {"Vzz_1e21_V_per_m2": 0.13, "asymmetry": 0.0, "isotope": "27Al", "quadrupole_coupling_size_MHz": 0.452, "highest_NQR_line_MHz": 0.136}}}, "ground_state": {"method": "r²SCAN", "program": "dft", "energy_above_hull_meV_per_atom": 0, "magnetic_order": "none"}, "notes_on_the_results": {"notes": ["By Löwdin's projections in the DFT code, Pt2's d orbitals hold 9.00 electrons, and dxy + dx²−y² − (dxz + dyz)/2 − dz² is +0.04, with z along the axis of Vzz; Pt3's d orbitals hold 9.00 electrons, and dxy + dx²−y² − (dxz + dyz)/2 − dz² is +0.04, with z along the axis of Vzz; Pt4's d orbitals hold 8.95 electrons, and dxy + dx²−y² − (dxz + dyz)/2 − dz² is −0.01, with z along the axis of Vzz. These counts move charge from anions to cations, so they compare only between sites with like neighbours, and to about 0.03 electron. A positive imbalance makes Vzz more positive, but uneven p orbitals, which aren't counted, often outweigh it.", "The gradient at Pt1, Pt2, Pt3 and Pt4 is what is left of large parts that cancel.", "At Ta and Al, a coarser mesh of k-points may change the gradient by up to a quarter, or by 0.04 × 10²¹ V/m² where it is small.", "We haven't compared a gradient at Pt1, Pt2, Pt3 and Pt4 with measurement, so the known error doesn't cover it."]}, "run_times": {"this_property": ["r²SCAN single point with electric field gradients (12 atoms, 1,024 k-points): 1.8 min on 4 vCPUs (Intel Xeon).", "r²SCAN single point with electric field gradients on a coarser k-mesh as a check (12 atoms, 486 k-points): 59 s on 4 vCPUs (Intel Xeon).", "r²SCAN single point (12 atoms, 486 k-points): 26 s on 4 vCPUs (AMD EPYC).", "Together these used 13 vCPU-minutes."]}}